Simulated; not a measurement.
{"what": "The passage of one Re atom through hexagonal bilayer SiO₂ with no defect.", "series": ["Metals through hexagonal bilayer SiO₂ with no defect (the metal changes)", "Re through openings in hexagonal bilayer SiO₂ (the opening changes)", "Re through sheets with no defect (the sheet changes)"], "method": "Plane-wave PAW DFT in our DFT code, with a smooth cutoff about 540 eV, Gaussian smearing of 0.01 eV, a dipole correction and a search for lower electronic states at each minimum and top. Structures, and every value that names no other method, are from r²SCAN+rVV10 on Γ alone, at its own lattice constant. The values of HSE06+rVV10, rev-vdW-DF2, RPBE are single points at those structures, and not their own minima or saddles. HSE06's rVV10 has our DFT code's own fitted damping. RPBE has no dispersion. The periodic cell is neutral, with one guest, and the sheet free-standing, with no substrate, metal film or field. Energies are static, with no zero-point or thermal terms, and with collinear spin and no spin–orbit coupling.", "search": "The learned potential PET-MAD-S 1.6 proposed the structures: it dropped the atom on up to ten spots of each face (or of one, where they're alike) and put it at 16 random places in the sheet, all within 3.2 Å of the cell's middle, and relaxed 9 ways through, of which 3 had their minima relaxed in DFT. The minima and tops given here were then relaxed in r²SCAN+rVV10, with every atom free and the cell fixed, the tops by a climbing elastic band. The atom was also dropped on any of the usual sites that those lacked, and straight over the potential's best landing, in r²SCAN+rVV10 itself. The path is the lowest over all those hops, which may be joined through copies by symmetry. Hops that looked far lower than the highest weren't climbed. No path was tried on which the atom stays behind in place of one of the sheet's, so a lower route may exist.", "lab_check": "The barriers are unchecked, as we found no measured one for a metal's passage through a known opening. Against related measurements, mostly on supported sheets or bulk crystals, r²SCAN+rVV10 missed two of our marks. Taking a top under the free atom's energy plus 0.3 eV as passable, it gave 4 of 5 reported outcomes (3 of them inferred with DFT's help), but not the only one that was blocked, Au at bilayer silica. For K on graphene it gave a binding 46% (0.46 eV) stronger, and a height just over 7% lower, than those on graphite, against marks of 25% and 7%. It met our marks on 6 bond lengths in graphene's holes (1.2% off on average; 4 are EXAFS fits of N-doped carbon powders) and on adatoms' sites and magnetism (5 of 6 right, but not Co's site).", "known_errors": "The search can miss a lower path or minimum. A second one, with other random starts and twice the effort, moved 5 of 58 random cases' barriers by over 0.1 eV: one down by 0.4 eV (53%), and four up by 8 to 14%. Another learned potential led DFT to a barrier over 0.1 eV lower in 2 of 27 (by 4 to 5%), and to such a deeper minimum in 1 of 28 (by 7% of its binding). Cells about twice as large moved 10 barriers by 0.05 eV on average (1.5% of their mean, but 45% of the smallest), and their binding energies by up to 7%, though the cases that depend most on the k-mesh weren't among them. In 4 cases VASP, on the same structures, differed by up to 0.02 eV in the barrier (at most 8%) and up to 0.13 eV in the binding energy (29% of that one).", "definitions": "A minimum counts if the guest has pulled none of the sheet's atoms from its place, or else only where no other was found. A landing is the lowest such one that an atom dropped from that side relaxed into, which can lie within the sheet, or at which the proposed paths stopped at over 2.6 Å from the middle on that side, if the way from there has the same top. A barrier is the path's top over that landing, so it leaves out the energy to get away again afterwards. The binding energy is the free atom's and the empty sheet's, less that of the deepest minimum that counts, which needn't lie on the path. A height is over the sheet's middle plane, as that lies about the atom. The solid metal is hcp Re.", "empty_sheet": {"cell": "Si28O56", "unstrained_lattice_constant_A": 5.262, "faces_are_alike": true, "widest_straight_channel_radius_to_the_nuclei_A": 2.62, "cell_moment_muB": {"r²SCAN+rVV10": 0.0, "HSE06+rVV10": 0.0, "rev-vdW-DF2": 0.0, "RPBE": 0.0}, "highest_filled_and_lowest_empty_level_from_the_upper_vacuum_eV": {"r²SCAN+rVV10": [-8.43, -2.34], "HSE06+rVV10": [-9.31, -2.25]}}, "free_atom_moment_muB": {"r²SCAN+rVV10": 5.0, "HSE06+rVV10": 5.0, "rev-vdW-DF2": 5.0, "RPBE": 5.0}, "energies": {"barrier_from_above_eV": {"r²SCAN+rVV10": 1.18, "HSE06+rVV10": 1.46, "rev-vdW-DF2": 1.46, "RPBE": 2.12}, "binding_energy_eV": {"r²SCAN+rVV10": 0.16, "HSE06+rVV10": 0.18, "rev-vdW-DF2": 0.13, "RPBE": -0.13}, "top_over_the_free_atom_eV": {"r²SCAN+rVV10": 1.02, "HSE06+rVV10": 1.28, "rev-vdW-DF2": 1.33, "RPBE": 2.25}, "deepest_minimum_over_the_solid_metal_eV": {"r²SCAN+rVV10": 7.8}, "top_over_the_solid_metal_eV": {"r²SCAN+rVV10": 8.98}}, "agreement": {"barrier_from_above": "The 4 functionals span 0.94 eV (80% of r²SCAN+rVV10's value), and agree on the sign.", "binding_energy": "The 4 functionals span 0.31 eV (194% of r²SCAN+rVV10's value), and differ in sign.", "top_over_the_free_atom": "The 4 functionals span 1.23 eV (121% of r²SCAN+rVV10's value), and agree on the sign."}, "rates": {"about": "log₁₀ of the passages a second of an atom at the upper landing, by Arrhenius's law with an assumed, and not calculated, attempt frequency of 10¹³ per second. It leaves out getting away on the far side, and the atom's leaving by easier ways.", "at_100_C": {"r²SCAN+rVV10": -2.9, "HSE06+rVV10": -6.7, "rev-vdW-DF2": -6.7, "RPBE": -15.6, "spread_in_decades": 12.7}, "at_400_C": {"r²SCAN+rVV10": 4.2, "HSE06+rVV10": 2.1, "rev-vdW-DF2": 2.1, "RPBE": -2.9, "spread_in_decades": 7.0}}, "landing_from_above": {"height_A": 4.98, "nearest_neighbours_A": {"O": [3.85, 3.85, 3.86, 3.87, 3.88, 3.88], "Si": [4.53, 4.53, 4.53, 4.54, 4.54, 4.54]}, "guest_hirshfeld_moment_muB": 4.99, "guest_bader_charge_e": 0.05, "largest_move_of_a_sheet_atom_A": 0.01, "cell_moment_muB": {"r²SCAN+rVV10": 5.0, "HSE06+rVV10": 5.0, "rev-vdW-DF2": 5.0, "RPBE": 5.0}, "highest_filled_and_lowest_empty_level_from_the_upper_vacuum_eV": {"r²SCAN+rVV10": [-4.8, -2.79], "HSE06+rVV10": [-4.91, -2.32]}}, "top_of_the_path": {"height_A": 2.02, "nearest_neighbours_A": {"O": [2.72, 2.72, 2.72, 2.73, 2.73, 2.73], "Si": [3.1, 3.1, 3.1, 3.1, 3.1, 3.1]}, "guest_hirshfeld_moment_muB": 4.24, "guest_bader_charge_e": 0.15, "largest_move_of_a_sheet_atom_A": 0.1, "cell_moment_muB": {"r²SCAN+rVV10": 5.0, "HSE06+rVV10": 5.0, "rev-vdW-DF2": 5.0, "RPBE": 5.0}, "highest_filled_and_lowest_empty_level_from_the_upper_vacuum_eV": {"r²SCAN+rVV10": [-4.28, -2.61], "HSE06+rVV10": [-4.52, -2.26]}, "energy_of_bending_the_sheet_alone_eV": 0.27}, "path": {"about": "From above to below, in r²SCAN+rVV10. Energies count from the landing from above, and the images' include the smearing's entropy.", "steps": [{"minimum_eV": 0.0, "height_A": 4.98, "nearest_neighbours_A": {"O": [3.85, 3.85, 3.86, 3.87, 3.88, 3.88], "Si": [4.53, 4.53, 4.53, 4.54, 4.54, 4.54]}}, {"hop": "climbed", "top_eV": 0.99, "images_height_A": [4.98, 5.36, 4.19, 3.51, 2.96, 2.46], "images_eV": [0.0, 0.05, 0.57, 0.99, 0.36, 0.04], "images_cell_moment_muB": [5.0, 5.0, 5.0, 5.0, 3.0, 3.0]}, {"minimum_eV": 0.04, "height_A": 2.46, "nearest_neighbours_A": {"O": [1.9, 2.33], "Si": [2.33]}}, {"hop": "climbed", "top_eV": 1.18, "images_height_A": [2.46, 2.97, 3.44, 4.21, 5.04, 3.8, 2.02, 0.01], "images_eV": [0.04, 0.37, 0.97, 0.58, 0.03, 0.26, 1.18, 0.42], "images_cell_moment_muB": [3.0, 3.0, 5.0, 5.0, 5.0, 5.0, 5.0, 5.0], "its_dips_relaxed": [{"minimum_eV": 0.0, "height_A": 4.97, "nearest_neighbours_A": {"O": [3.85, 3.86, 3.86, 3.86, 3.86, 3.87], "Si": [4.53, 4.53, 4.53, 4.53, 4.54, 4.54]}}]}, {"minimum_eV": 0.42, "height_A": -0.0, "nearest_neighbours_A": {"O": [3.06, 3.06, 3.07, 3.07, 3.07, 3.08], "Si": [3.45, 3.45, 3.45, 3.45, 3.45, 3.45]}}, {"hop": "a copy of another by symmetry", "top_eV": 1.18, "images_height_A": [-0.01, -2.02, -3.8, -5.04, -4.21, -3.44, -2.97, -2.46], "images_eV": [0.42, 1.18, 0.26, 0.03, 0.58, 0.97, 0.37, 0.04], "images_cell_moment_muB": [5.0, 5.0, 5.0, 5.0, 5.0, 5.0, 3.0, 3.0], "its_dips_relaxed": [{"minimum_eV": 0.0, "height_A": -4.97, "nearest_neighbours_A": {"O": [3.85, 3.86, 3.86, 3.86, 3.86, 3.87], "Si": [4.53, 4.53, 4.53, 4.53, 4.54, 4.54]}}]}, {"minimum_eV": 0.04, "height_A": -2.46, "nearest_neighbours_A": {"O": [1.9, 2.33], "Si": [2.33]}}, {"hop": "a copy of another by symmetry", "top_eV": 0.99, "images_height_A": [-2.46, -2.96, -3.51, -4.19, -5.36, -4.98], "images_eV": [0.04, 0.36, 0.99, 0.57, 0.05, 0.0], "images_cell_moment_muB": [3.0, 3.0, 5.0, 5.0, 5.0, 5.0]}, {"minimum_eV": 0.0, "height_A": -4.98, "nearest_neighbours_A": {"O": [3.85, 3.85, 3.86, 3.87, 3.88, 3.88], "Si": [4.53, 4.53, 4.53, 4.54, 4.54, 4.54]}}], "higher_paths_tops_eV": [1.63, 2.01, 2.52]}, "structures": {"about": "Cartesian positions in Å, from r²SCAN+rVV10, of the guest and of 24 of the sheet's atoms about its way.", "cell": [[13.155, 4.557, 0.0], [-10.524, 9.114, 0.0], [0.0, 0.0, 18.0]], "empty": ["O 0.00 3.04 0.00", "Si 2.63 1.52 1.61", "O 2.63 1.52 0.00", "O 1.32 2.29 2.15", "O 1.31 2.26 -2.15", "O 2.62 0.00 2.15", "O 2.65 0.00 -2.15", "O -1.31 2.27 2.15", "O -1.32 2.29 -2.15", "Si -2.63 -1.52 1.61", "O -2.63 -1.52 0.00", "Si -2.63 -1.52 -1.61", "Si 0.00 -3.04 1.61", "O 0.00 -3.04 0.00", "Si 0.00 -3.04 -1.61", "O -1.31 -2.27 2.15", "O -1.32 -2.29 -2.15", "O -2.64 0.00 2.15", "O -2.62 0.00 -2.15", "Si 2.63 -1.52 1.61", "O 2.63 -1.52 0.00", "Si 2.63 -1.52 -1.61", "O 1.32 -2.29 2.15", "O 1.31 -2.26 -2.15"], "landing_from_above": ["Re -0.01 0.00 4.98", "O 0.00 3.04 0.00", "Si 2.63 1.52 1.61", "O 2.63 1.52 0.00", "O 1.32 2.29 2.15", "O 1.31 2.28 -2.15", "O 2.62 0.00 2.15", "O 2.63 0.00 -2.15", "O -1.31 2.27 2.15", "O -1.32 2.28 -2.15", "Si -2.63 -1.52 1.61", "O -2.63 -1.52 0.00", "Si -2.63 -1.52 -1.61", "Si 0.00 -3.04 1.61", "O 0.00 -3.04 0.00", "Si 0.00 -3.04 -1.61", "O -1.31 -2.27 2.15", "O -1.32 -2.28 -2.15", "O -2.64 0.00 2.15", "O -2.63 0.00 -2.15", "Si 2.63 -1.52 1.61", "O 2.63 -1.52 0.00", "Si 2.63 -1.52 -1.61", "O 1.32 -2.29 2.15", "O 1.31 -2.28 -2.15"], "top_of_the_path": ["Re 0.00 0.00 2.03", "O -0.01 3.09 0.01", "Si 2.66 1.55 1.61", "O 2.67 1.55 0.01", "O 1.35 2.36 2.16", "O 1.32 2.29 -2.13", "O 2.72 0.01 2.16", "O 2.63 0.00 -2.13", "O -1.37 2.35 2.16", "O -1.32 2.28 -2.13", "Si -2.66 -1.55 1.61", "O -2.68 -1.55 0.00", "Si -2.63 -1.53 -1.61", "Si 0.01 -3.07 1.61", "O 0.01 -3.09 0.00", "Si 0.00 -3.04 -1.61", "O -1.35 -2.36 2.16", "O -1.31 -2.28 -2.13", "O -2.72 -0.01 2.16", "O -2.64 0.00 -2.13", "Si 2.67 -1.53 1.61", "O 2.68 -1.54 0.01", "Si 2.64 -1.52 -1.61", "O 1.37 -2.35 2.16", "O 1.32 -2.28 -2.13"]}, "run_times": ["relaxation with r²SCAN+rVV10 in our DFT code (12 atoms): 12 s on 8 vCPUs (AMD EPYC).", "starting structures, relaxed by the learned potential PET-MAD-S 1.6 (84 atoms): 62 s on 4 vCPUs (AMD EPYC).", "r²SCAN+rVV10 relaxations in our DFT code, with searches for lower electronic states, 29 runs (84 to 85 atoms): 29 to 1,168 s each on 16 vCPUs (AMD EPYC, AMD EPYC 9755, Intel Xeon).", "a search for resting places and paths, by the learned potential PET-MAD-S 1.6 (85 atoms): 1,994 s on 8 vCPUs (AMD EPYC).", "r²SCAN+rVV10 climbing elastic band in our DFT code, with a search for lower electronic states at its top, 17 runs (85 atoms): 854 to 3,988 s each on 16 vCPUs (AMD EPYC, Intel Xeon).", "single points in our DFT code, with searches for lower electronic states, by r²SCAN+rVV10, rev-vdW-DF2, RPBE, 4 runs (1 to 85 atoms): 60 to 311 s each on 16 vCPUs (AMD EPYC, Intel Xeon).", "HSE06+rVV10 single point in our DFT code, started from r²SCAN+rVV10's, with searches for lower electronic states, 2 runs (85 atoms): 311 to 488 s each on 16 vCPUs (AMD EPYC).", "single points in our DFT code, with searches for lower electronic states, by r²SCAN+rVV10 (84 atoms): 32 s on 16 vCPUs (AMD EPYC).", "HSE06+rVV10 single point in our DFT code, started from r²SCAN+rVV10's, with searches for lower electronic states (1 atoms): 16 s on one H100.", "HSE06+rVV10 single point in our DFT code, started from r²SCAN+rVV10's, with searches for lower electronic states (84 atoms): 18 s on one H200.", "r²SCAN+rVV10 relaxation of the solid metal in our DFT code (2 atoms): 21 s on 8 vCPUs (AMD EPYC 9755)."]}